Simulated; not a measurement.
{"formula": "Rb2KHoF6", "space_group": "Fm-3m", "property": "electronic permittivity and Born charges", "method": {"name": "HSE06 perturbation theory, with the ions held, on the structure from r²SCAN", "program": "our DFT code", "known_error": "In our tests of HSE06 on 19 crystals without moments, the electronic permittivity was typically 2% from the measured one, and at worst 35% too low, but no tested crystal had 4f in the core."}, "notes": ["The indices and the reflectance, at normal incidence, hold well below the gap and above the vibrations, and the polarisability is by Clausius and Mossotti's relation.", "Tensors have x along a and y in the plane of a and b, and a Born tensor is that of the atom at its site's listed position, with a row for each direction of the field.", "The remaining notes are on the crystal's structure and ground state.", "Ho is calculated as trivalent, with its 4f electrons held in the core, so their moment and levels are left out. Its PAW file is pslibrary's, regenerated with an added f projector that was set by agreement with VASP.", "The gap in r²SCAN is usually too narrow, but the 4f levels that are left out, above all Pr's and Tb's, can really lie inside a wide gap, and make the real one narrower still."], "caution": "Some of these results are doubtful; see the notes after them.", "structure": {"cell": {"a": 9.293}, "sites": [["Rb", "8c", 0.25, 0.25, 0.25], ["K", "4a", 0, 0, 0], ["Ho", "4b", 0.5, 0.5, 0.5], ["F", "24e", 0.2694, 0, 0]], "relaxed_in": "r²SCAN", "starting_structure": "a calculated one from the Open Quantum Materials Database"}, "values": {"electronic_permittivity": 1.93, "refractive_index": 1.39, "principal_refractive_indices": [1.391, 1.391, 1.391], "birefringence": 0.0, "reflectance_below_the_gap": 0.027, "electronic_polarisability_Å3_per_formula_unit": 11.4, "electronic_permittivity_tensor": [[1.93, 0, 0], [0, 1.93, 0], [0, 0, 1.93]], "born_charges_e": [{"site": "Rb", "mean": 1.21}, {"site": "K", "mean": 1.21}, {"site": "Ho", "mean": 3.36}, {"site": "F", "mean": -1.16, "tensor": [[-1.68, 0, 0], [0, -0.9, 0], [0, 0, -0.9]]}]}, "ground_state": {"method": "r²SCAN", "program": "our DFT code", "energy_above_hull_meV_per_atom": 29, "magnetic_order_without_4f_moments": "none"}, "notes_on_the_results": {"notes": ["The structure's stability wasn't tested in HSE06. In r²SCAN a vibration at Γ is imaginary, at 90i cm⁻¹.", "The remaining notes are on the crystal's structure and ground state.", "The crystal lies 29 meV per atom above another structure of this formula, one built by analogy with a form of Rb₂KYF₆, in space group P2_1/c."]}, "run_times": {"this_property": ["Our DFT code, HSE06 single point (10 atoms, 16 k-points): 12 s on 16 vCPUs (Intel Xeon).", "Our DFT code, HSE06 DFPT permittivity and Born charges with their ground state (10 atoms, 16 k-points): 38 s on 16 vCPUs (Intel Xeon).", "Together these used 13 vCPU-minutes."]}}